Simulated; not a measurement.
{"material": "amorphous Zr₄₆Sc₂₂Hf₁₈Al₁₄ oxide", "nominal_atomic_percent": {"Al": 4.96, "Hf": 6.38, "O": 64.54, "Sc": 7.8, "Zr": 16.31}, "how_its_cells_were_made": "The learned potential PET-MAD-S 1.6 cooled 6 melts of about 98 atoms (starting temperature 3700 to 4100 K) at 82 to 91 K/ps, with its pressure corrected to DFT's, to 45% of their starting temperature, and then to 300 K in a few ps. VASP, in r²SCAN+rVV10 without spin, then relaxed each glass's atoms and volume at 0 K. Springs kept the hot anions from pairing. So fast a quench leaves more disorder than a real glass has, and the composition may really crystallise or unmix.", "cell": "Number 3 of 6. One cell's values scatter about the glass's.", "atoms_in_the_cell": {"Al": 6, "Hf": 6, "O": 65, "Sc": 8, "Zr": 16}, "structure": {"method": "A learned potential's quench, last relaxed in r²SCAN+rVV10 by our DFT code.", "cubic_cell_side_angstrom": 10.704, "positions_angstrom": {"Al": [[1.25, 7.55, 8.89], [0.54, 3.69, 4.47], [0.14, 4.71, 1.93], [8.77, 2.45, 2.68], [7.51, 2.87, 5.26], [2.91, 1.46, 3.4]], "Hf": [[7.62, 10.6, 1.59], [5.74, 4.16, 2.5], [10.52, 0.01, 9.68], [9.65, 5.48, 9.69], [0.71, 10.48, 5.83], [3.19, 8.32, 5.83]], "O": [[3.83, 2.21, 7.89], [3.03, 6.82, 4.41], [3.42, 2.61, 10.49], [6.49, 0.77, 0.0], [10.21, 6.35, 2.03], [7.57, 9.98, 8.25], [2.86, 4.42, 6.07], [7.78, 7.07, 6.65], [2.38, 9.99, 6.89], [6.66, 1.34, 5.57], [5.14, 4.57, 4.45], [5.84, 3.28, 0.61], [10.14, 3.45, 3.1], [7.29, 9.37, 3.2], [4.85, 5.74, 10.39], [2.85, 5.14, 9.17], [6.52, 7.03, 4.42], [6.89, 8.93, 0.57], [7.62, 4.47, 5.89], [0.15, 8.85, 9.15], [4.83, 7.35, 6.64], [1.29, 8.63, 5.07], [6.92, 9.53, 5.68], [0.9, 3.6, 8.66], [4.49, 7.95, 1.38], [4.1, 10.52, 10.34], [0.08, 4.2, 6.09], [9.38, 1.75, 9.3], [7.65, 5.02, 10.25], [9.46, 9.75, 5.43], [9.04, 4.14, 8.26], [9.08, 0.75, 3.06], [1.28, 0.46, 3.94], [9.76, 6.79, 4.82], [1.23, 1.76, 6.39], [5.95, 0.73, 2.53], [6.41, 2.67, 8.75], [0.74, 6.53, 10.33], [9.38, 10.07, 0.62], [1.78, 4.44, 1.17], [3.19, 0.31, 2.04], [7.37, 3.16, 3.49], [8.99, 2.1, 5.96], [2.09, 2.9, 4.13], [0.52, 1.59, 1.06], [8.24, 2.05, 1.12], [1.09, 5.18, 3.65], [1.9, 7.55, 1.83], [4.89, 9.87, 7.9], [2.85, 7.88, 9.9], [6.5, 5.98, 2.03], [2.33, 7.12, 7.47], [5.97, 7.74, 9.15], [1.5, 1.0, 9.32], [3.97, 1.06, 4.79], [10.18, 0.29, 7.51], [10.31, 8.77, 2.79], [4.01, 5.47, 2.29], [5.18, 5.05, 7.75], [8.81, 7.2, 10.47], [10.66, 6.28, 7.95], [1.06, 9.72, 0.69], [4.43, 9.04, 4.37], [10.15, 4.08, 0.33], [4.13, 2.71, 2.59]], "Sc": [[4.25, 6.7, 8.56], [6.44, 8.4, 7.25], [3.11, 2.4, 6.07], [9.19, 5.63, 6.48], [4.92, 7.23, 3.2], [6.02, 5.65, 5.94], [3.13, 4.77, 3.98], [3.29, 0.34, 8.42]], "Zr": [[3.04, 9.23, 0.91], [4.81, 3.71, 9.2], [1.66, 5.08, 7.47], [6.72, 6.79, 0.21], [8.23, 0.18, 6.56], [8.19, 8.15, 4.57], [0.13, 0.07, 2.32], [6.03, 9.86, 9.63], [0.78, 7.23, 3.67], [5.69, 10.65, 4.35], [2.93, 6.07, 0.57], [10.28, 2.49, 7.54], [4.71, 1.5, 0.98], [7.83, 2.95, 10.07], [1.4, 2.86, 10.52], [10.41, 8.0, 0.79]]}}, "density": {"method": "The volume that VASP's r²SCAN+rVV10 gave after the learned potential's quench.", "known_error": "It was 4% from the measured density (root mean square) in 45 oxide glasses and dense films.", "g_per_cm3": 5.54}, "thermal_conductivity": {"method": "Calculated by the harmonic theory of Allen and Feldman, in r²SCAN+rVV10 without spin, by our plane-wave PAW DFT code. That relaxed the cell's atoms again at its volume, to 0.003 eV/Å, and found its force constants by perturbation theory, at 500 eV and Γ. They were interpolated to 4×4×4 wavevectors, with the long-ranged forces of the Born charges. A mode's diffusivity sums its couplings to the others by the heat flux, and we gave that sum's delta function a Gaussian's standard deviation of 1.2 meV, which is four spacings of the lower half of the modes. The modes have Bose–Einstein statistics, and the structure is frozen at every temperature. Anharmonicity, the long free paths of sound waves, any electrons' heat and a film's interfaces are left out.", "known_error": "It usually reads low, and it failed its check on films. For about 55 bulk oxide glasses at room temperature, it gave a median 0.8 of the measured value, and 0.65 to 1.1 for eight in ten. About a quarter of those were measured as diffusivities, which we multiplied by our own heat capacities. For 19 oxide and nitride films the median was 0.8 too, but that range was 0.5 to 1.6, and it predicted the changes between one laboratory's films no better than assuming none. In–Zn and In–Ga–Zn oxides read 0.45 to 0.75, and no oxide of Hf or Zr could be checked. Other temperatures are nearly unchecked, and the cold values can be much lower still, as Si₃N₄'s was at 100 K.", "at_300_k_w_per_m_k": 1.0, "along_x_y_and_z_at_300_k_w_per_m_k": [1.02, 1.06, 0.937], "by_temperature_w_per_m_k": {"100 K": 0.447, "150 K": 0.66, "200 K": 0.816, "250 K": 0.926, "300 K": 1.0, "400 K": 1.1, "500 K": 1.15, "600 K": 1.18}}, "dielectric_response": {"method": "Perturbation theory in r²SCAN+rVV10 by our DFT code, on a shifted 2×2×2 mesh, with the ions' part from the harmonic modes at Γ. One soft mode can dominate that part in a cell.", "known_error": "These weren't themselves checked against measurements. In 356 oxide cells both constants were a median 2% above those of a method in VASP, whose static constant erred by about 25% against measured oxides. That one was 1.6 to 1.8 times too high for five of nine films with much La or Zr, and only 0.4 to 0.6 of the four highest measured constants, those of Nb₂O₅, SrTa₂O₆, LaLuO₃ and a bismuth borate.", "electronic_dielectric_constant": 4.27, "static_dielectric_constant": 19.2, "mean_born_charges_e": {"Al": 3.03, "Hf": 4.96, "O": -2.44, "Sc": 3.8, "Zr": 5.01}}, "run_times": ["r²SCAN+rVV10 relaxation, perturbation theory with a field and Allen–Feldman sums in our DFT code (101 atoms): 470 s on 16 vCPUs (AMD EPYC)."]}